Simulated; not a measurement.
{"step": "Ti(NH2)Br3* → Ti(NH2)Br2* + Br*", "face": "TiN(100)", "about": "Part of a network of reactions for the thermal atomic layer deposition of TiN on itself. The slab was cut from the crystal at rev-vdW-DF2's lattice (a = 4.230 Å), and is 6.4 Å thick, with its lowest 50% of atoms held and N and Ti outermost. In rev-vdW-DF2 it had the lowest surface energy of 6 endings with the film's own formula, of 6 low-index faces that aren't polar, each in its smallest cell. In rev-vdW-DF2's tests of this slab with Cl, CO and an adatom, a finer k-mesh than the energies' moved an energy of adsorption by up to 0.03 eV (1.4%), a wider cell (where the site was the same) by 0.010 eV (0.5%), and more held layers by 0.12 eV (6.2%), where the percentages are of those energies' mean size. Its low work function can bring the program's warning of density in the vacuum, but 7.5 Å more vacuum moved the energies of NH₃, NH₂ and Br by under 0.001 eV (0.1% of their binding). Vibrations are taken on a rigid slab, so by the reduced mass the stretch of a bond to one of its N, other than H's, can be a quarter or more too low.", "method": "Plane-wave PAW DFT in our DFT code. rev-vdW-DF2 made the structures and vibrations, from starts that learned potentials proposed, and r²SCAN+rVV10, optB88-vdW and RPBE are single points on those structures. optB88-vdW is close kin to rev-vdW-DF2, so their agreement shows little, and RPBE has no dispersion, so it binds large fragments too weakly. A star marks what is adsorbed. Each fragment is alone in its cell on a clean face, where a film that grows is crowded and rough. Energies are electronic, with no zero-point energy unless they say so. The slab is Ti48N48, with its lowest 48 atoms held, in a cell of 1.07 nm² by 22.5 Å, with a dipole correction. Its k-mesh is 2×2 shifted for structures and 3×3 for energies, which are extrapolated from a Gaussian smearing of 0.2 eV. Each energy had a search for lower electronic states. rev-vdW-DF2's also tested for a magnet, and the other methods have spin only where it found one. Wavenumbers are with the slab held still, so by the reduced mass the stretch of a bond to one of its atoms is too low, by up to about half where that atom is much the lighter. Reactants and products are each at their lowest found, and apart, from runs that aren't among those timed here. Atoms count as bonded within 1.22 times the sum of their covalent radii plus 0.1 Å, and hollows of different stacking aren't told apart.", "search": "The learned potential PET-MAD began 18 scans and 40 guesses with the bonds half made, and refined the lowest, which it also tried at 24 other places. Another learned potential climbed from 32 copies of the lowest tops. DFT tried 1 of the lowest paths, and a lower one may exist. Moves between sites and conformers are taken to be faster than the step. One calculator jumped between all these structures, which is the likely cause of any warning on its trajectory's energy.", "known_errors": ["Against 15 barriers of small molecules on Ru, Rh, Ir and NiAl, derived from measurements (three are those of functionals that match molecular beams, one of them RPBE), the mean absolute error was 0.41 eV (46% of the mean size) in rev-vdW-DF2, 0.50 (55%) in r²SCAN+rVV10, 0.35 (39%) in optB88-vdW and 0.16 (18%) in RPBE. On average rev-vdW-DF2 put the 7 from the gas 0.56 eV (77%) too low, the 5 splittings on the surface 0.29 eV (31%) too low and the 3 recombinations 0.28 eV (22%) too high. In rev-vdW-DF2, 29 differences between them of over 0.2 eV (0.87 on average) were 58% off, and 86% had the right sign. So rev-vdW-DF2 missed our pass mark (0.2 eV and 25%, with differences under 50% off and 85% right in sign). RPBE met it. Trends between faces are barely tested. No measured case had a halogen, a precursor or a large ligand, or was on Mo or a silicide.", "In all 26 whole reactions that were checked against tabulated enthalpies (of metal halides, carbonyls and RuO₄), all four methods put the way from the gaseous precursor to the film too far uphill, by a mean 1.6 to 1.9 eV a molecule (47% to 57% of the mean size). Their spread doesn't show this error, and how it's shared among the steps is unknown.", "A random 162 steps were searched again on PET-MAD alone, about three times as hard and from another seed. In rev-vdW-DF2 its top was over 0.1 eV lower (about 14% of a typical barrier) in 24, and that much higher in 11. Only 10 of the lower ones were converged saddles that lead to the products, and those were at most 0.5 eV lower.", "As a test of the program alone, VASP made r²SCAN+rVV10 single points on the same structures for 1099 steps of smaller fragments without spin. Its barriers differed from our DFT code's by a mean 0.004 eV (0.6% of their mean size), and by at most 0.03."], "outcome": "The top is a saddle that was converged on DFT's forces, with a negative curvature along its mode. DFT relaxations from its two sides gave the structures before and after it. Those could stop at 0.05 eV/Å, so either may be a shelf and no true minimum.", "top_above_the_reactants_eV": {"rev-vdW-DF2": 0.92, "r²SCAN+rVV10": 0.98, "optB88-vdW": 0.9, "RPBE": 0.82, "range": "0.16 eV, 18% of their mean size (0.08 eV without RPBE)"}, "reaction_energy_eV": {"rev-vdW-DF2": 0.88, "r²SCAN+rVV10": 0.93, "optB88-vdW": 0.86, "RPBE": 0.62, "range": "0.31 eV, 38% of their mean size (0.07 eV without RPBE)", "signs": "agree"}, "rates": {"about": "By transition-state theory, at kT/h over the highest in free energy of the top and the two sides, with no tunnelling, diffusion or count of equivalent paths. Where two fragments meet, a constant is per site, and is to be multiplied by both coverages. The adsorbate's atoms vibrate harmonically on a rigid slab, with imaginary modes and those under 50 cm⁻¹ raised to that, which understates the entropy of what is loosely bound.", "°C": [200, 300, 400], "forward": {"rev-vdW-DF2_zero_point_change_to_the_top_eV": -0.02, "rev-vdW-DF2_prefactor_over_the_top_at_300_°C_per_s": "9.1e+12", "log10_rate_constant_per_s": {"rev-vdW-DF2": [3.3, 5.0, 6.2], "r²SCAN+rVV10": [2.7, 4.5, 5.8], "optB88-vdW": [3.6, 5.2, 6.4], "RPBE": [4.4, 6.0, 7.0], "range": [1.7, 1.5, 1.2], "range_without_RPBE": [0.9, 0.7, 0.6]}}, "backward": {"rev-vdW-DF2_zero_point_change_to_the_top_eV": 0.0, "rev-vdW-DF2_prefactor_over_the_top_at_300_°C_per_s": "6.0e+11", "log10_rate_constant_per_s": {"rev-vdW-DF2": [11.3, 11.4, 11.4], "r²SCAN+rVV10": [11.2, 11.3, 11.3], "optB88-vdW": [11.3, 11.4, 11.4], "RPBE": [9.7, 10.0, 10.3], "range": [1.6, 1.4, 1.1], "range_without_RPBE": [0.1, 0.1, 0.1]}}}, "in_rev-vdW-DF2": {"apart": {"Ti(NH2)Br3*": "Ti to 1 N and 4 Ti; Br to 1 Ti (×3); N to 1 Ti", "Ti(NH2)Br2*": "Ti to 1 N and 4 Ti; Br to 1 Ti (×2); N to 1 Ti", "Br*": "Br to 1 Ti"}, "along_the_path": {"before": {"eV_against_the_top_on_the_structures_mesh": -0.92, "parting_Ti1–Br2_Å": 2.54, "bonded": "Ti to 1 N and 4 Ti; Br to 1 Ti (×3); N to 1 Ti"}, "top": {"eV_against_the_top_on_the_structures_mesh": 0.0, "parting_Ti1–Br2_Å": 3.98, "bonded": "Ti to 1 N and 4 Ti; Br to 1 Ti (×3); N to 1 Ti"}, "after": {"eV_against_the_top_on_the_structures_mesh": -0.04, "parting_Ti1–Br2_Å": 4.71, "bonded": "Ti to 1 N and 4 Ti; Br to 1 Ti (×3); N to 1 Ti"}}, "at_the_top": {"bonds_to_the_slab_Å": {"Ti1–N(s)": [1.93], "Ti1–Ti(s)": [2.87, 2.92, 3.06, 3.2], "Br2–Ti(s)": [2.73], "Br3–Ti(s)": [2.82], "Br4–Ti(s)": [2.73], "N5–Ti(s)": [2.2]}, "own_bonds_Å": {"Ti1–Br3": 2.48, "Ti1–Br4": 2.47, "Ti1–N5": 2.02, "N5–H6": 1.03, "N5–H7": 1.02}, "bader_charge_e": -0.81, "bader_charges_e": {"Ti1": 1.62, "Br2": -0.66, "Br3": -0.63, "Br4": -0.59, "N5": -1.29, "H6": 0.38, "H7": 0.36}, "work_function_eV": {"clean": 3.17, "with_it": 4.26}, "d_band_centre_of_the_bonded_atoms_when_clean_eV": 0.79, "largest_move_of_a_slab_atom_Å": 0.17, "wavenumbers_cm-1": "28i 43 57 61 69 90 103 109 122 189 221 268 297 351 537 549 634 712 1459 3268 3414", "structure_Å": "Ti1 0.00 0.00 2.00; Br2 -0.58 -3.91 2.51; Br3 2.36 -0.10 2.75; Br4 -0.51 2.32 2.68; N5 -1.87 -0.73 2.19; H6 -1.92 -1.71 2.48; H7 -2.53 -0.18 2.75; Ti(s) -2.04 -0.60 0.00; Ti(s) -0.33 2.00 -0.03; Ti(s) 2.26 0.25 -0.05; Ti(s) 0.52 -2.35 -0.10; N(s) 0.11 -0.16 0.08; Ti(s) -1.15 -4.72 -0.03"}}, "run_times": ["a search for a fragment's poses with the learned potential PET-MAD (103 atoms): 358 s on 16 vCPUs (AMD EPYC).", "a search for a step's saddles with the learned potential PET-MAD (103 atoms): 870 s on 16 vCPUs (AMD EPYC).", "rev-vdW-DF2 search for a saddle and its ends in our DFT code, with the learned potential PET-MAD choosing the steps (103 atoms): 379 s on 16 vCPUs (AMD EPYC).", "rev-vdW-DF2 relaxation of a slab in our DFT code (96 atoms): 72 s on 16 vCPUs (Intel Xeon).", "rev-vdW-DF2 single point on a slab in our DFT code, with a search for lower electronic states, 3 runs (96 to 103 atoms): 50 to 686 s each on 16 vCPUs (AMD EPYC, Intel Xeon).", "r²SCAN+rVV10 single point on a slab in our DFT code, with a search for lower electronic states, 2 runs (96 to 103 atoms): 129 to 131 s each on 16 vCPUs (AMD EPYC).", "optB88-vdW single point on a slab in our DFT code, with a search for lower electronic states, 2 runs (96 to 103 atoms): 98 to 105 s each on 16 vCPUs (Intel Xeon).", "RPBE single point on a slab in our DFT code, with a search for lower electronic states, 2 runs (96 to 103 atoms): 36 to 47 s each on 16 vCPUs (AMD EPYC, Intel Xeon).", "searches for saddles and their ends with a learned potential, and not DFT (103 atoms): 30 s on one shared H100.", "rev-vdW-DF2 force constants of an adsorbate by finite differences in our DFT code, 2 runs (103 atoms): 440 to 643 s each on 16 vCPUs (AMD EPYC, Intel Xeon)."]}